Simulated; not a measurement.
{"film": "amorphous In–Ga–Zn oxide (In:Ga:Zn = 1:1:2)", "defect": "one H in an oxygen vacancy", "method": "Plane-wave PAW DFT in VASP 6.6.1, with the potentials In_d, Ga_d_GW, Zn, O and H, at 450 eV, in a periodic amorphous cell of about 72 metal atoms, made self-consistent at the one k-point (¼, ¼, ¼). Each run begins with a rough one in PBEsol, which in a charged cell gives a BRMIX warning, as it starts from neutral atoms. Every run is a single point at a structure that r²SCAN relaxed in our DFT code, in a cell that a learned potential had quenched. A defect's structure is a minimum from a search about one site. It needn't be the lowest there, nor its charge the stable one. The cell has one defect for about 100 O, and a uniform background cancels any charge. Its O are matched to the perfect film's by the least movement, which also names any vacant site, and a distance from the defect is from the nearest of that site and its H. r²SCAN and LAK are meta-GGAs, and HSE06 is a screened hybrid. A quadrupole coupling, as NMR sees it, is C_Q = eQV_zz/h, where V_zz is the largest principal value in size of the electric field gradient at the nucleus, with the atoms at rest and no spin. η is that tensor's asymmetry, from 0 to 1, and near 1 the sign of C_Q means little. Q is 2.85783 for ²H, −25.58 for ¹⁷O, 772 for ¹¹⁵In, 107 for ⁷¹Ga and 122 for ⁶⁷Zn, in mb (Pyykkö, Mol. Phys. 116, 1328, 2018), the last good to 8%. The cores are frozen, so their polarisation is left out. The atoms described are any H, any hydroxyl's O, the nearest metal to any H on metal and, where electrons are trapped, the nearby metal or pair of metals whose spheres gain most s electrons in r²SCAN. Beside an H, those must also match the metals that hold the electrons in our DFT code. If that leaves no O or no metal, the most changed one is added, which is that within 4 Å whose 1s level the defect moves most, up or down. In, Ga and Zn count as bonded to O within 2.65, 2.35 and 2.5 Å, and to H within 2.45, 2.2 and 2.25, and H to O within 1.3.", "film's_making": "The film is modelled by 8 cubic, periodic and stoichiometric cells of 162 atoms, with no surface and no hydrogen of their own. A learned potential cooled each from a melt, at 30 K/ps from 1,900 to 700 K, at no pressure. Most compositions were cooled more slowly, but those like this one then tend to crystallise. r²SCAN relaxed the cells to zero pressure, though a cube keeps a shear stress of about 1 GPa, and aged them: it put a vacancy (neutral, and +2) or a proton at each O, or a hydride beside each metal atom, relaxed, undid that and relaxed again, and kept any form that was over 0.04 eV lower with no O–O or metal–metal bond. A wider search can still find lower ones. A sputtered or ALD film isn't made so, and its structure may differ.", "known_errors": "Against PySCF's r²SCAN with all electrons in 11 small molecules, the gradients at In, Ga and Zn were on average 10 to 12% too small with the usual potentials, and 2 to 4% with semicore ones, which free the next s and p shells. With either they were about 4% too small at O, and 3% too large at H. In four cells of amorphous InGaZnO₄, semicore potentials raised In's by 10%, Ga's by 9% and Zn's by 4%. No value here is corrected for that. In five defects' cells with the usual potentials, a cutoff of 600 eV or four k-points moved an element's in r²SCAN by under 1% on average. No larger cell was tried, and no second code has repeated a film.", "lab_check": "Against seven measured couplings of Zn, Ga and O in crystalline oxides and hydroxides, r²SCAN's median miss was 20%, which misses our bar of 15%, LAK's 20% and HSE06's 18%. r²SCAN's were 20 to 26% too small at three Ga, 43% at the one Zn, and up to 17% too large at three O. With semicore potentials, which we tried afterwards, its median miss was 18%. We found none at In or H, or in a film.", "series": "Quadrupole couplings: single H atoms in oxygen vacancies in amorphous In–Ga–Zn oxide (In:Ga:Zn = 1:1:2)", "cell": {"name": "cell 2, site 115", "atoms_with_no_defect": "In18 Ga18 Zn36 O90", "side_Å": 12.79, "film's_density_g/cm³": 5.67}, "charge": "+1", "hydrogen_is": "H on metal", "metals_about_the_vacant_site_in_the_perfect_film": "InGaZn2", "atoms_within_4_Å_of_the_defect_or_described_below,_by_their_numbers_in_this_cell,_xyz_in_Å": "the vacant site: 0.06 -0.36 -0.19; H 161: 0.00 0.00 0.00; Zn 44: 1.28 0.62 0.87; Zn 42: -0.86 1.01 -1.09; In 12: -0.60 -1.65 1.57; O 139: -1.46 -0.44 -2.25; O 111: 0.67 -0.15 2.63; O 88: 0.27 -3.13 0.54; Ga 18: 0.08 -1.20 -2.99; O 119: 1.65 -0.36 -2.69; O 121: -2.08 -0.33 2.26; O 78: -2.67 1.56 -0.47; O 112: 1.98 2.42 0.45; O 90: 0.10 2.24 -2.24; O 142: -0.74 2.43 1.89; O 123: 3.08 -0.16 1.19; O 124: 2.55 -2.47 -0.87; O 117: 0.18 -2.95 -2.56; Ga 30: 3.17 -1.93 0.73; In 0: -0.99 0.98 3.46; Ga 31: 1.20 -3.82 -1.00; Ga 22: 0.66 3.48 1.26; O 120: -2.56 -2.84 1.41", "about_this_form": ["A wider search in r²SCAN has since found a lower form at this site and charge."], "nuclei": [{"nucleus": "²H of atom 161", "is": "an H on metal", "neighbours_(and_how_many_O_each_metal_has)": "Zn at 1.67 Å (3 O), Zn at 1.72 Å (3 O), In at 2.36 Å (5 O); nearest O at 2.71 and 2.72 Å", "C_Q_MHz": {"r²SCAN": 0.052, "LAK": 0.053, "HSE06": 0.053}, "η": {"r²SCAN": 0.74, "LAK": 0.73, "HSE06": 0.76}}, {"nucleus": "¹⁷O of atom 88", "is": "the most changed O within 4 Å", "neighbours_(and_how_many_O_each_metal_has)": "Ga at 1.92 Å (6 O), In at 2.01 Å (5 O), In at 2.28 Å (6 O)", "from_the_defect_Å": 2.87, "in_the_perfect_film": "Ga at 1.92 Å (6 O), In at 2.04 Å (6 O), In at 2.17 Å (6 O)", "moved_from_there_Å": 0.21, "in_the_perfect_film_in_r²SCAN": {"C_Q_MHz": 3.55, "η": 1.0}, "C_Q_MHz": {"r²SCAN": -5.06, "LAK": -4.69, "HSE06": -5.32}, "η": {"r²SCAN": 0.85, "LAK": 0.86, "HSE06": 0.85}}, {"nucleus": "⁶⁷Zn of atom 44", "is": "the nearest metal to an H on metal", "neighbours": "O at 1.98, 1.99 and 2.01 Å; H at 1.67 Å; nearest metal Zn at 2.73 Å", "from_the_defect_Å": 1.67, "in_the_perfect_film": "O at 1.94, 1.97, 2.00 and 2.03 Å; nearest metal Zn at 2.69 Å", "moved_from_there_Å": 0.11, "in_the_perfect_film_in_r²SCAN": {"C_Q_MHz": 22.8, "η": 0.48}, "C_Q_MHz": {"r²SCAN": 22.7, "LAK": 23.2, "HSE06": 23.4}, "η": {"r²SCAN": 0.28, "LAK": 0.29, "HSE06": 0.28}}], "other_atoms_within_4_Å": {"columns": "the atom (and its neighbours), its distance from the defect in Å, C_Q in MHz in the perfect film in r²SCAN, the same here in r²SCAN, LAK and HSE06, and η here in r²SCAN", "rows": ["Zn 42 (3 O and 1 H, was 4 O) 1.72 17.9 -9.2 -9.3 -9.5 0.47", "In 12 (5 O and 1 H, was 6 O) 2.28 -300 -384 -382 -410 0.28", "O 139 (InGaZn2) 2.57 -2.53 -2.05 -1.96 -2.11 0.92", "O 111 (In2Zn2) 2.71 -1.57 -1.82 -1.73 -1.89 0.40", "Ga 18 (4 O) 2.93 23.7 32.0 32.0 33.3 0.30", "O 119 (InGaZn) 2.97 5.20 4.14 3.72 4.38 0.24", "O 121 (In3) 3.09 2.70 2.95 2.63 3.18 0.14", "O 78 (InZn3) 3.13 2.34 2.21 2.07 2.30 0.54", "O 112 (InGaZn2) 3.16 4.15 3.95 3.70 4.12 0.44", "O 90 (In2Zn) 3.17 6.29 6.64 6.22 6.90 0.26", "O 142 (In2Ga) 3.17 4.31 4.74 4.35 5.02 0.41", "O 123 (GaZn2) 3.30 -3.38 -3.63 -3.34 -3.82 0.83", "O 124 (Ga2Zn) 3.34 5.18 5.73 5.32 5.93 0.51", "O 117 (InGa2) 3.52 3.85 4.04 3.64 4.27 0.87", "Ga 30 (4 O) 3.60 -17.7 -18.0 -18.0 -19.0 0.59", "In 0 (6 O) 3.73 -288 -251 -250 -267 0.33", "Ga 31 (6 O) 3.73 -8.5 14.0 14.3 14.4 0.35", "Ga 22 (4 O) 3.76 -12.4 -11.9 -11.8 -12.5 0.61", "O 120 (In2GaZn) 3.94 -2.52 -2.52 -2.37 -2.63 0.87"]}, "run_times": ["r²SCAN ground state, with core levels and field gradients, in VASP, 2 runs (162 atoms): 608 to 914 s each on 16 vCPUs (AMD EPYC).", "LAK ground state, with core levels and field gradients, in VASP (162 atoms): 794 s on 16 vCPUs (Intel Xeon).", "HSE06 ground state, with core levels and field gradients, in VASP (162 atoms): 2,101 s on 16 vCPUs (AMD EPYC)."]}